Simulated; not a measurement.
{"formula": "Zr4TiZn3", "space_group": "P4/mmm", "property": "altermagnetism and spin splitting", "method": {"name": "r²SCAN", "program": "dft", "known_error": "Its classing of a given order agreed with a second analysis for all 137 antiferromagnets in our tests, so it is as sure as the calculated order and structure."}, "notes": ["In the calculated order, spins are opposed in all of the Ti–Ti pairs at 3.34 Å and in none at 4.73 Å. The real crystal's pattern can be another."], "caution": "The crystal's structure or ground state is in some doubt; see the notes after the results.", "values": {"is_altermagnet": false, "largest_spin_moment_within_a_sphere_μB": 1.37}, "structure": {"cell": {"a": 3.342, "c": 13.624}, "sites": [["Zr", "2g", 0, 0, 0.1322], ["Zr", "2g", 0, 0, 0.378], ["Ti", "1c", 0.5, 0.5, 0], ["Zn", "1d", 0.5, 0.5, 0.5], ["Zn", "2h", 0.5, 0.5, 0.2548]], "relaxed_in": "r²SCAN", "starting_structure": "a calculated one from the Alexandria database"}, "ground_state": {"method": "r²SCAN", "program": "dft", "energy_above_hull_meV_per_atom": 15, "magnetic_order": "antiferromagnetic"}, "notes_on_the_results": {"notes": ["It isn't an altermagnet, since a translation takes one spin's atoms to the other's, which makes the two spins' bands the same at every k-point. None of the orders that were searched is one.", "The remaining notes are on the crystal's structure and ground state.", "Only some starts reach its moments, and DFT often gives such a metal moments that the real one lacks, so this one's may not be real."]}}